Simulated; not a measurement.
{"material": "amorphous SiO₂/largely crystalline HfO₂ with an oxide layer of 75% Pa and 25% B", "family": "dipole layers between amorphous silica and largely crystalline hafnia", "design": {"dopant": "B", "codopant": "Pa", "share": 75}, "added_cations_1e14_per_cm2": {"B": 1.81, "Pa": 5.44}, "method": "Learned potentials made this structure. NEP89 quenched the two films, and PET-MAD relaxed them, and then, with every mass set to 25 u, melted the middle of the stack at 5000 K, held it at 3200 K for 4.5 ps, cooled it to 1400 K in 9 ps and then to 100 K, and relaxed it. r²SCAN at 500 eV (PAW, Γ point, dipole correction) then relaxed it for up to 12 steps, towards 0.12 eV/Å. Atoms tagged 0 stayed where the potentials put them, and those tagged 2 moved as one body. The undoped stacks' and crystalline oxides' values were calculated beforehand in the DFT code, with the same PAW files. A threshold shift is the vacuum step of a blank, which is the same stack with a layer of HfO₂, less this stack's.", "check_against_measurements": "This method missed its check: for six elements, differences between mean shifts were 0.32 V off, where 0.25 was allowed and predicting no change gives 0.44. That supports a large change's direction, and not its size. The other quantities are unchecked. No measured shift was compared for B. No measured shift was compared for Pa.", "limits": "There is no silicon channel, gate metal or fixed charge, and the layer was put at the interface by hand. The potentials have no explicit long-range electrostatics. PET-MAD's energies favour large dipoles more than r²SCAN's do, so it probably exaggerates differences between layers. The slab's free faces can set its gap. The melt's height is fixed by an assumed volume for each oxide, which the added thickness mostly repeats.", "note": "This is one small glass. Its step scatters from glass to glass by 0.6 to 1.2 V, depending on the layer, so only the mean of many is a prediction. A state's shares are as the DFT code divides it among the atoms, and another division would give other shares.", "zero_of_the_shifts": "The blank only adds HfO₂ to HfO₂, which should shift nothing, yet its vacuum step lies 0.26 ± 0.05 V from that of the stack with no layer, for an unknown cause. So the zero of these shifts is unsure by about that much, and those from the blank were mostly more negative than the measured ones. This layer's mean shift is negative from the blank and positive from the stack with no layer, so the calculation doesn't show which way it moves a threshold.", "threshold_shift_of_all_cells_V": {"mean": -0.244, "standard_error": 0.064, "cells": 126, "mean_from_the_stack_with_no_layer": 0.022}, "r2SCAN": {"vacuum_step_hafnia_less_silica_eV": -0.767, "slab_gap_eV": 2.339, "highest_filled_state_shares": {"O": 0.96, "Si": 0.0, "Hf": 0.04, "Pa": 0.0, "B": 0.0}, "lowest_empty_state_shares": {"O": 0.09, "Si": 0.0, "Hf": 0.0, "Pa": 0.9, "B": 0.0}, "threshold_shift_V": -0.288, "largest_force_left_eV_per_angstrom": 0.109, "dopants": {"B": {"effective_coordination_number": 2.94, "oxygen_bond_angstrom": 1.363, "share_of_its_oxygens_on_Si": 0.0, "share_of_its_oxygens_on_Hf": 1.0}, "Pa": {"effective_coordination_number": 4.78, "oxygen_bond_angstrom": 2.148, "share_of_its_oxygens_on_Si": 0.32, "share_of_its_oxygens_on_Hf": 0.6}}, "Si_O_Si_bridges": 43, "oxygens_on_one_Si": 10, "O_O_bonds": 0}, "structure_from_the_learned_potentials": {"cell_angstrom": [10.5, 10.5, 30.0], "elements": "O Si O O O Si Si Si Si O O Si O O Si O O Si O O O Si O O O O O Si Si Si O O O O O Si O Si O Si O O O Si Si O O O Si Si O O Si O Si O O O O O O Si O O Si O O O O O O Si Hf O O Hf O Hf O Hf O O Hf O Hf O O O O O Hf Hf Hf O O Hf O O O Hf O Hf O Hf O O O O Hf Hf Hf Hf O Hf O O O Hf O O O O O Hf O Hf O O O O Hf O O O O Hf O O O O O Hf O O O O Pa O O O O Pa Pa O O Pa O B Pa O O O B O O O O O Pa O", "tags": "00010110100001111010110111100011010001011100000110011110100001100101011122221121112222111111222122112222111122111222211221212211111221112122221111111111111111111111111111", "positions_angstrom": [[9.705, 2.914, 5.513], [5.353, 4.503, 6.924], [2.316, 9.972, 6.038], [5.787, 4.645, 11.056], [0.91, 6.389, 7.854], [1.595, 7.255, 13.188], [5.484, 8.892, 10.971], [0.956, 6.766, 6.255], [2.481, 8.574, 10.933], [6.154, 0.969, 8.12], [7.594, 1.298, 5.951], [10.492, 2.656, 8.664], [0.578, 3.699, 7.568], [5.031, 4.995, 13.524], [4.648, 0.984, 12.065], [1.662, 7.481, 10.071], [2.436, 9.998, 10.186], [9.18, 1.547, 6.29], [5.616, 9.675, 9.598], [6.654, 5.392, 6.545], [6.932, 2.666, 10.034], [4.923, 3.941, 12.287], [1.204, 1.643, 9.042], [8.486, 3.455, 12.125], [8.985, 9.297, 12.528], [5.603, 10.113, 12.089], [2.483, 7.742, 14.409], [7.882, 5.614, 7.55], [3.874, 9.891, 6.575], [2.011, 6.292, 9.04], [0.701, 4.15, 12.084], [6.559, 7.684, 10.732], [5.508, 2.968, 6.407], [3.355, 3.786, 11.856], [10.183, 0.298, 5.94], [0.75, 9.684, 6.503], [4.953, 0.424, 5.872], [7.954, 7.516, 9.867], [9.308, 1.839, 7.888], [2.111, 4.757, 11.542], [0.064, 10.488, 10.654], [4.859, 0.852, 17.89], [0.666, 5.363, 5.431], [6.073, 1.426, 6.554], [3.725, 6.947, 6.737], [9.153, 5.271, 6.706], [5.13, 4.514, 8.545], [2.045, 4.938, 9.909], [8.348, 2.51, 10.802], [10.303, 4.247, 6.247], [4.221, 5.457, 6.28], [9.713, 3.02, 10.026], [1.13, 0.077, 9.447], [0.998, 5.965, 16.242], [6.331, 4.118, 9.615], [3.804, 10.355, 8.139], [8.343, 0.946, 11.2], [2.442, 7.147, 5.801], [4.506, 8.368, 6.5], [0.769, 9.697, 8.137], [0.193, 8.203, 6.038], [6.263, 5.656, 14.375], [0.053, 6.754, 13.388], [7.91, 7.113, 8.201], [4.909, 0.551, 9.088], [1.606, 8.638, 12.294], [7.689, 4.542, 8.771], [4.429, 1.35, 10.408], [3.37, 6.848, 8.333], [7.236, 6.576, 13.412], [8.763, 6.408, 10.785], [9.09, 9.999, 11.087], [1.006, 6.503, 24.13], [0.998, 2.501, 22.562], [1.006, 5.026, 22.746], [4.504, 1.249, 24.142], [5.988, 6.233, 15.84], [1.355, 10.026, 20.24], [2.755, 5.353, 24.562], [10.414, 7.524, 16.932], [1.061, 5.696, 18.926], [7.361, 9.451, 15.258], [6.253, 3.912, 23.036], [6.256, 0.101, 24.569], [1.002, 1.246, 24.142], [8.002, 10.28, 22.748], [8.361, 0.923, 16.905], [8.656, 8.084, 18.209], [6.155, 3.943, 20.902], [9.213, 6.578, 20.424], [9.074, 9.945, 14.39], [7.236, 6.675, 17.418], [8.004, 6.502, 24.133], [4.5, 7.75, 22.555], [1.004, 10.281, 22.741], [7.805, 4.806, 20.113], [2.752, 2.543, 24.516], [7.999, 2.502, 22.556], [6.24, 1.863, 15.664], [2.875, 4.771, 18.95], [6.256, 7.792, 24.51], [8.003, 1.251, 24.14], [4.505, 10.277, 22.753], [2.754, 3.911, 23.04], [9.765, 3.117, 17.167], [4.535, 9.711, 15.352], [5.864, 8.439, 17.968], [0.587, 0.375, 13.879], [6.254, 9.164, 23.038], [9.753, 9.167, 23.026], [9.458, 1.531, 18.42], [2.918, 1.491, 18.132], [8.095, 2.457, 19.607], [4.504, 6.497, 24.137], [2.748, 7.795, 24.507], [9.746, 2.547, 24.518], [8.0, 7.752, 22.548], [0.488, 5.767, 20.754], [2.515, 4.469, 20.836], [9.755, 5.357, 24.56], [4.503, 5.026, 22.747], [2.032, 8.507, 16.717], [9.754, 7.798, 24.497], [0.79, 4.085, 16.178], [4.5, 2.498, 22.557], [2.752, 9.163, 23.032], [3.037, 1.215, 20.246], [2.851, 8.915, 20.95], [9.763, 4.213, 20.875], [8.826, 6.464, 16.275], [8.279, 8.385, 20.141], [9.755, 0.103, 24.558], [6.254, 5.351, 24.561], [9.993, 9.26, 20.9], [2.856, 9.792, 18.592], [4.726, 2.294, 20.525], [2.749, 0.1, 24.561], [6.361, 9.026, 20.854], [8.003, 5.03, 22.745], [1.006, 7.752, 22.544], [6.251, 2.543, 24.511], [9.752, 3.914, 23.041], [6.753, 6.706, 19.748], [4.188, 3.202, 18.855], [8.883, 1.497, 14.259], [0.806, 0.998, 18.886], [0.331, 2.347, 13.355], [6.249, 1.108, 20.446], [8.627, 8.991, 9.908], [10.241, 8.941, 15.579], [2.364, 0.826, 16.292], [4.826, 8.049, 19.877], [2.554, 9.886, 14.819], [8.232, 0.147, 19.531], [5.374, 2.392, 12.571], [7.961, 2.847, 15.746], [9.826, 3.967, 14.581], [7.487, 1.233, 19.958], [8.958, 5.525, 12.771], [3.908, 6.497, 18.977], [4.028, 8.2, 11.205], [2.375, 6.118, 12.342], [1.983, 8.954, 17.956], [0.868, 8.61, 18.728], [7.594, 4.818, 18.162], [7.282, 4.362, 14.462], [3.339, 0.665, 12.952], [1.672, 3.028, 14.679], [6.099, 10.329, 16.641], [2.057, 3.382, 17.599]]}, "structure_after_r2SCAN": {"cell_angstrom": [10.5, 10.5, 30.0], "elements": "O Si O O O Si Si Si Si O O Si O O Si O O Si O O O Si O O O O O Si Si Si O O O O O Si O Si O Si O O O Si Si O O O Si Si O O Si O Si O O O O O O Si O O Si O O O O O O Si Hf O O Hf O Hf O Hf O O Hf O Hf O O O O O Hf Hf Hf O O Hf O O O Hf O Hf O Hf O O O O Hf Hf Hf Hf O Hf O O O Hf O O O O O Hf O Hf O O O O Hf O O O O Hf O O O O O Hf O O O O Pa O O O O Pa Pa O O Pa O B Pa O O O B O O O O O Pa O", "tags": "00010110100001111010110111100011010001011100000110011110100001100101011122221121112222111111222122112222111122111222211221212211111221112122221111111111111111111111111111", "positions_angstrom": [[9.705, 2.914, 5.513], [5.353, 4.503, 6.924], [2.316, 9.972, 6.038], [5.757, 4.598, 11.051], [0.91, 6.389, 7.854], [1.774, 7.138, 13.107], [5.523, 8.847, 10.916], [0.956, 6.766, 6.255], [2.508, 8.566, 10.906], [6.154, 0.969, 8.12], [7.594, 1.298, 5.951], [10.492, 2.656, 8.664], [0.578, 3.699, 7.568], [5.087, 4.793, 13.568], [4.727, 0.902, 12.032], [1.654, 7.475, 10.072], [2.435, 9.999, 10.187], [9.18, 1.547, 6.29], [5.624, 9.662, 9.563], [6.654, 5.392, 6.545], [6.935, 2.661, 10.024], [4.944, 3.829, 12.266], [1.204, 1.643, 9.042], [8.533, 3.5, 12.073], [9.103, 9.402, 12.604], [5.699, 10.053, 12.04], [2.795, 7.578, 14.238], [7.882, 5.614, 7.55], [3.874, 9.891, 6.575], [2.011, 6.292, 9.04], [0.761, 4.1, 12.016], [6.568, 7.626, 10.678], [5.508, 2.968, 6.407], [3.386, 3.664, 11.798], [10.183, 0.298, 5.94], [0.75, 9.684, 6.503], [4.953, 0.424, 5.872], [8.001, 7.475, 9.887], [9.308, 1.839, 7.888], [2.175, 4.671, 11.458], [0.085, 10.523, 10.678], [5.299, 0.449, 17.898], [0.666, 5.363, 5.431], [6.073, 1.426, 6.554], [3.725, 6.947, 6.737], [9.153, 5.271, 6.706], [5.13, 4.514, 8.545], [2.068, 4.895, 9.84], [8.352, 2.515, 10.785], [10.303, 4.247, 6.247], [4.221, 5.457, 6.28], [9.722, 3.017, 10.018], [1.129, 0.076, 9.444], [1.279, 5.67, 16.046], [6.329, 4.112, 9.607], [3.804, 10.355, 8.139], [8.354, 0.955, 11.171], [2.442, 7.147, 5.801], [4.506, 8.368, 6.5], [0.769, 9.697, 8.137], [0.193, 8.203, 6.038], [6.366, 5.468, 14.322], [0.252, 6.61, 13.333], [7.91, 7.113, 8.201], [4.909, 0.551, 9.088], [1.686, 8.584, 12.308], [7.689, 4.542, 8.771], [4.445, 1.329, 10.415], [3.37, 6.848, 8.333], [7.249, 6.416, 13.309], [8.806, 6.383, 10.833], [9.114, 10.012, 11.13], [1.591, 6.111, 23.86], [1.582, 2.108, 22.292], [1.59, 4.634, 22.476], [5.088, 0.857, 23.873], [6.169, 6.032, 15.801], [1.874, 9.662, 20.056], [3.34, 4.96, 24.292], [10.768, 7.28, 16.651], [1.656, 5.332, 18.715], [7.618, 9.155, 15.134], [6.838, 3.52, 22.766], [6.84, -0.292, 24.299], [1.587, 0.854, 23.872], [8.586, 9.887, 22.478], [9.025, 0.507, 16.451], [9.139, 7.725, 17.973], [6.742, 3.559, 20.604], [9.753, 6.177, 20.117], [9.355, 9.961, 14.506], [7.622, 6.411, 17.192], [8.589, 6.11, 23.863], [5.085, 7.357, 22.285], [1.588, 9.889, 22.471], [8.359, 4.395, 19.783], [3.337, 2.15, 24.247], [8.584, 2.11, 22.287], [6.719, 1.759, 15.891], [3.45, 4.406, 18.749], [6.841, 7.4, 24.24], [8.588, 0.858, 23.871], [5.09, 9.885, 22.484], [3.338, 3.518, 22.771], [10.262, 2.795, 17.033], [4.781, 9.7, 15.27], [6.339, 8.145, 17.798], [0.808, 0.345, 13.926], [6.838, 8.772, 22.768], [10.338, 8.774, 22.757], [9.995, 1.074, 18.083], [3.338, 1.157, 17.984], [8.607, 2.085, 19.209], [5.089, 6.104, 23.868], [3.332, 7.403, 24.238], [10.331, 2.154, 24.249], [8.584, 7.36, 22.278], [1.021, 5.387, 20.508], [3.13, 4.052, 20.611], [10.34, 4.965, 24.29], [5.088, 4.634, 22.477], [2.361, 8.216, 16.494], [10.339, 7.405, 24.228], [1.251, 3.776, 16.033], [5.085, 2.106, 22.287], [3.337, 8.771, 22.763], [3.537, 0.852, 20.061], [3.401, 8.525, 20.684], [10.311, 3.819, 20.584], [9.097, 6.334, 15.876], [8.82, 7.986, 19.93], [10.34, -0.29, 24.288], [6.839, 4.958, 24.291], [10.503, 8.897, 20.66], [3.26, 9.45, 18.356], [5.288, 1.885, 20.253], [3.334, -0.292, 24.291], [6.914, 8.635, 20.605], [8.588, 4.637, 22.475], [1.591, 7.359, 22.274], [6.836, 2.151, 24.242], [10.337, 3.522, 22.772], [7.293, 6.313, 19.465], [4.708, 2.81, 18.602], [9.066, 1.504, 14.026], [1.29, 0.669, 18.765], [0.475, 2.195, 13.166], [6.864, 0.763, 20.289], [8.66, 8.962, 9.985], [10.656, 8.741, 15.343], [2.535, 0.554, 16.215], [5.34, 7.664, 19.713], [2.771, 9.695, 14.701], [8.75, -0.224, 19.206], [5.429, 2.298, 12.566], [8.362, 2.828, 15.714], [10.07, 3.772, 14.55], [8.04, 0.873, 19.675], [9.059, 5.475, 12.825], [4.495, 6.117, 18.77], [4.054, 8.185, 11.15], [2.526, 6.042, 12.196], [2.365, 8.622, 17.749], [1.286, 8.253, 18.538], [8.07, 4.463, 17.768], [7.489, 4.258, 14.398], [3.428, 0.515, 12.897], [1.935, 2.848, 14.397], [6.447, 10.047, 16.51], [2.562, 3.078, 17.394]]}, "run_times": ["melt and quench of 2 cells with the learned potential PET-MAD, 64 runs (170 atoms): 2,174 to 5,826 s each on 4 vCPUs (AMD EPYC, Intel Xeon).", "r²SCAN relaxation, 128 runs (170 atoms): 224 to 2,794 s each on 16 vCPUs (AMD EPYC, Intel Xeon).", "HSE06 single point, 4 runs (170 atoms): 547 to 1,471 s each on 16 vCPUs (AMD EPYC, Intel Xeon)."]}